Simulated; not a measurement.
{"subject": "Diffusion of one Sb adatom on Si(111), with one F on each top Si atom", "series": ["Adatoms on Si(111), with one F on each top Si atom, in which the adatom changes"], "substrate": "The cell has F₉H₉Si₅₄ and one adatom, in 11.53 × 11.53 Å at 120°, and is 25.6 Å high. The slab was cut from the bulk crystal, with 3 bilayers and an H-capped back. The lowest bilayer and its H are held. Its lattice constants are r²SCAN+rVV10's. The full, ordered layer is an idealised ending. The clean slab was relaxed in each semilocal method, also from one random shake, which found nothing lower by over 0.02 eV.", "method": {"r²SCAN+rVV10": "Plane-wave PAW in the DFT code, with a cutoff of 570 eV (the middle of a smooth one), 2 × 2 k-points centred on Γ, Gaussian smearing of 0.01 eV extrapolated to zero, and a dipole correction. Spin is collinear, with a free moment. Each site and saddle is converged to 0.03 eV/Å on DFT's own forces, and each saddle's DFT curvature along its path is negative or nearly zero, unless a doubt says otherwise. Forces had an SCF tolerance of 1e-6 eV an atom, which is looser than the default. Each energy had the default, and the program's search for lower electronic states.", "rev-vdW-DF2": "Converged in the same way in the same cell, with a cutoff of 510 eV. Its points began at r²SCAN+rVV10's, and it had no search of its own for other sites or paths.", "PBEsol": "Converged in the same way in the same cell, with a cutoff of 510 eV. Its points began at r²SCAN+rVV10's, and it had no search of its own for other sites or paths.", "HSE06+D3(BJ)": "Single points on r²SCAN+rVV10's structures, at 510 eV, with the search for lower electronic states. D3 has its published weights, under which its coefficients can jump along a path, so the barriers are HSE06's without it. Only each route's highest saddle was repeated.", "search": "The learned potential PET-MAD-S v1.6.0, corrected to this case's 64 r²SCAN+rVV10 points, proposed the structures. From 8 unlike places it found 4 sites and traced 2 paths between sites. Exchange with the surface's atoms isn't covered. Every energy here is DFT's, but which sites a saddle joins, and the stability of each point in other directions, rest on that corrected potential. Two uncorrected potentials also relaxed starts on and between the surface's caps. DFT tried 3 proposals of theirs, which gave a site under the lowest until then. Routes that stop at a minimum beneath the surface weren't sought.", "left_out": "The energies have no zero-point or thermal part, and no spin–orbit coupling. The cell is neutral, and the surface has no defects but those named."}, "known_errors": ["Against 87 measured barriers on flat faces, mostly of metals, r²SCAN+rVV10's median error is 26% (0.08 eV), more often too high than too low, which misses our mark of 20%. Between cases that share an adatom or a substrate and differ by over 0.1 eV, it has the right order in 169 of 186 pairs, with a mean error of 47% of the mean difference. The measurements have errors too, and those of different laboratories sometimes differ severalfold. Only 9 of them aren't on metals (Ge(001), Si(001), TiO2(110), graphene), and there the median error is 31% (0.09 eV), or 26% in PBEsol.", "Against 26 measured adsorption energies of metal atoms, nearly all on metals, r²SCAN+rVV10's median error is 26% (0.53 eV; always guessing the measured median gives 15%), and it binds too strongly in 21. That misses our mark of 10%.", "A harder search from other starts, begun on another potential, was made for 19 random cases of this sort (4 slower ones, on the less symmetric faces above all, had not ended, and may do worse). It changed 1 of 18 barriers by over 0.03 eV (+0.12 eV), and 3 more had a value in only one of the searches. Rearranged structures are only met by chance, and it met one over 0.1 eV below the usual search's lowest in 4 of those cases. In one its lowest site was 0.1 eV (3%) lower.", "Thicker or wider slabs of this sort weren't tried with an adatom."], "meanings": "An adsorption energy is from the clean slab and the free atom, and is negative where the atom binds. A barrier for hopping is the highest saddle on the lowest route that was found from the adatom's lowest site to a copy of it, less that site's energy. A structure counts as rearranged, and not as a site, if an atom of the slab has left its place, or if the adatom lies over 2 Å below where it would touch the slab from above (by covalent radii). The capping F isn't counted in that height, so a site may lie between the caps or under them. At a site no such F has come off the slab.", "doubts": ["Some of these results are doubtful; see the notes after them."], "energies_eV": {"barrier for hopping, in the easiest direction": {"r²SCAN+rVV10": 0.011, "rev-vdW-DF2": 0.012, "PBEsol": 0.007}, "adsorption energy": {"r²SCAN+rVV10": -0.118, "rev-vdW-DF2": -0.155, "PBEsol": -0.038, "HSE06+D3(BJ)": -0.185}, "adsorption energy in the rearranged structure": {"r²SCAN+rVV10": -0.87}}, "not_found": ["HSE06 has no barrier for hopping in the easiest direction, as it puts the saddle's structure 0.006 eV below the site's."], "agreement_between_methods": ["The barrier for hopping spans 0.005 eV among these 3 methods, or 50% of their mean size.", "The adsorption energy spans 0.147 eV among these 4 methods, or 119% of their mean size.", "They agree on the sign of each energy that more than one of them gives."], "rates_per_second": {"about": "At 25, 100, 250 and 400 °C, for crossing one copy of that saddle from the site that its barrier counts from, by transition-state theory with no tunnelling or recrossing. The prefactors haven't been checked against measurements, and an error of 0.1 eV in a barrier changes a rate 49-fold at 25 °C and 5.6-fold at 400 °C.", "hopping, in the easiest direction": {"prefactor": "6.2e12, 7.8e12, 1.1e13, 1.4e13 (assumed to be kT/h, so these rates may be tenfold off or more)", "note": "The barrier is under 3 kT from 25 °C in r²SCAN+rVV10, rev-vdW-DF2 and PBEsol. The motion is then no longer by separate hops, and the rate is only a scale.", "r²SCAN+rVV10": "4.0e12, 5.5e12, 8.5e12, 1.2e13", "rev-vdW-DF2": "3.9e12, 5.4e12, 8.4e12, 1.1e13", "PBEsol": "4.7e12, 6.3e12, 9.3e12, 1.2e13", "fastest_over_slowest": "1.2, 1.2, 1.1, 1.1"}}, "routes_in_r²SCAN+rVV10": {"barrier for hopping, in the easiest direction": "Routes of this height span the whole plane. On the corrected potential one of them has 4 moves, of 1.0, 1.3, 1.2 and 1.0 Å, and advances by (-1.9, -3.3) Å."}, "sites_and_saddles_in_r²SCAN+rVV10": {"lowest site": {"nearest_neighbours_A": "3 F at 3.62", "height_over_the_clean_slab's_outermost_atom_A": 2.82, "most_displaced_atom_of_the_slab": "F, by 0.04 Å", "adatom's_Bader_charge_e": 0.06, "adatom's_Hirshfeld_moment_muB": 2.88, "cell's_moment_muB": 3.0, "highest_filled_and_lowest_empty_level_at_the_sampled_k_points_from_the_vacuum_eV": {"r²SCAN+rVV10": [-5.85, -5.45], "HSE06+D3(BJ)": [-6.13, -5.44]}, "atoms_around_the_adatom_A": "Sb 0.00 0.00 0.00; F 1.96 -1.12 -2.82; F -1.96 -1.12 -2.82; F 0.00 2.27 -2.82; Si 1.93 -1.11 -4.43; Si -1.93 -1.11 -4.43; Si 0.00 2.23 -4.43"}, "saddle of the hop": {"energy_over_the_lowest_site_eV": 0.011, "nearest_neighbours_A": "1 F at 3.52, 1 F at 3.67, 1 F at 4.16", "height_over_the_clean_slab's_outermost_atom_A": 2.98, "most_displaced_atom_of_the_slab": "F, by 0.04 Å", "adatom's_Bader_charge_e": 0.05, "adatom's_Hirshfeld_moment_muB": 2.9, "cell's_moment_muB": 3.0, "highest_filled_and_lowest_empty_level_at_the_sampled_k_points_from_the_vacuum_eV": {"r²SCAN+rVV10": [-5.82, -5.46], "HSE06+D3(BJ)": [-6.11, -5.45]}, "adatom's_rough_share_of_the_motion_along_the_path": 0.96, "atoms_around_the_adatom_A": "Sb 0.00 0.00 0.00; F -1.28 1.35 -2.98; F 0.68 -2.03 -2.98; F 2.59 1.32 -2.97; F -3.18 -2.01 -2.98; Si -1.26 1.33 -4.59"}, "other site 1": {"energy_over_the_lowest_site_eV": 0.483, "nearest_neighbours_A": "2 F at 2.41, 2 Si at 3.10, 1 Si at 3.33", "height_over_the_clean_slab's_outermost_atom_A": 0.76, "most_displaced_atom_of_the_slab": "F, by 0.35 Å", "adatom's_Hirshfeld_moment_muB": 0.8, "cell's_moment_muB": 1.0, "highest_filled_and_lowest_empty_level_at_the_sampled_k_points_from_the_vacuum_eV": {"r²SCAN+rVV10": [-5.56, -4.98]}, "atoms_around_the_adatom_A": "Sb 0.00 0.00 0.00; F 0.88 -2.11 -0.75; F -1.39 1.82 -0.75; Si 0.76 -1.81 -2.40; Si -1.19 1.57 -2.40; Si -1.17 -0.67 -3.04; F 2.85 1.65 -0.74; F -3.16 -1.82 -0.75; Si 2.67 1.55 -2.34; Si 2.66 -0.66 -3.10; Si 0.75 2.65 -3.10"}, "rearranged structure": {"energy_over_the_lowest_site_eV": -0.752, "nearest_neighbours_A": "1 F at 1.93, 1 Si at 2.59", "height_over_the_clean_slab's_outermost_atom_A": 1.02, "most_displaced_atom_of_the_slab": "F, by 2.04 Å, with its neighbours 1 Sb at 1.93 Å", "adatom's_Bader_charge_e": 0.86, "adatom's_Hirshfeld_moment_muB": 0.79, "cell's_moment_muB": 1.0, "highest_filled_and_lowest_empty_level_at_the_sampled_k_points_from_the_vacuum_eV": {"r²SCAN+rVV10": [-6.1, -5.03]}, "atoms_around_the_adatom_A": "Sb 0.00 0.00 0.00; F -1.65 -0.98 0.17; Si -0.18 -0.11 -2.58; F 1.70 3.11 -1.04; F 3.55 -0.09 -1.04; Si 1.70 0.98 -3.44; F -2.13 3.20 -1.02; F 1.71 -3.45 -1.01; Si -0.22 -2.33 -3.36; Si -2.12 0.97 -3.36"}}, "clean_surface": {"band_edges_on_a_Γ_centred_3x3_mesh_from_the_vacuum_eV": {"r²SCAN+rVV10": [-6.69, -5.53], "HSE06+D3(BJ)": [-7.07, -5.48]}, "the_same_at_the_k_points_of_the_adatom's_runs,_which_can_miss_the_edges": {"r²SCAN+rVV10": [-6.69, -5.53], "HSE06+D3(BJ)": [-7.07, -5.47]}}, "free_atom": {"moment_muB": {"r²SCAN+rVV10": 3.0, "rev-vdW-DF2": 3.0, "PBEsol": 3.0, "HSE06+D3(BJ)": 3.0}}, "notes_on_the_results": {"doubts": ["The search met a structure in which the atom has gone beneath the surface, or displaced or reacted with its atoms, and which is 0.75 eV lower in r²SCAN+rVV10. So any barriers are those of a metastable adatom, and the barrier to that structure, which wasn't calculated, may be lower."]}, "run_times": ["r²SCAN+rVV10 relaxation of a clean slab (72 atoms): 74 s on 16 vCPUs (AMD EPYC).", "search for sites and paths on the learned potential PET-MAD-S v1.6.0 (73 atoms): 292 s on 8 vCPUs (AMD EPYC).", "r²SCAN+rVV10 single points that steer the search in the DFT code, 10 runs (73 atoms): 12 to 21 s each on one H100.", "search for sites and paths on the learned potential PET-MAD-S v1.6.0, corrected to the DFT points so far, 5 runs (73 atoms): 123 to 393 s each on 8 vCPUs (AMD EPYC, Intel Xeon).", "r²SCAN+rVV10 points that settle a minimum, and its search for lower states, in the DFT code, 6 runs (73 atoms): 37 to 59 s each on one H100.", "r²SCAN+rVV10 points that settle a saddle, and its search for lower states, in the DFT code, 6 runs (73 atoms): 42 to 202 s each on one H100.", "search for sites between the caps, on the learned potential PET-MAD-S v1.6.0 (73 atoms): 110 s on 16 vCPUs (AMD EPYC).", "search for sites between the caps, on the learned potential PET-OMat-S v1.0.0 (73 atoms): 44 s on 16 vCPUs (Intel Xeon).", "r²SCAN+rVV10 single point of a clean slab, with the search for lower states, in the DFT code (72 atoms): 52 s on 16 vCPUs (AMD EPYC).", "r²SCAN+rVV10 states of a free atom in the DFT code (1 atoms): 58 s on 8 vCPUs (AMD EPYC).", "r²SCAN+rVV10 single point of a clean slab, for its band edges, in the DFT code (72 atoms): 9 s on one H200.", "r²SCAN+rVV10 single points for the adatom's vibrations in the DFT code, 2 runs (73 atoms): 24 to 32 s each on one H100.", "rev-vdW-DF2 relaxation of a clean slab, 2 runs (72 atoms): 16 to 64 s each on 16 vCPUs (AMD EPYC).", "rev-vdW-DF2 single point of a clean slab, with the search for lower states, in the DFT code (72 atoms): 41 s on 16 vCPUs (AMD EPYC).", "rev-vdW-DF2 states of a free atom in the DFT code (1 atoms): 109 s on 8 vCPUs (Intel Xeon).", "rev-vdW-DF2 points that settle a minimum, and its search for lower states, in the DFT code, 3 runs (73 atoms): 30 to 44 s each on one H100.", "rev-vdW-DF2 points that settle a saddle, and its search for lower states, in the DFT code, 2 runs (73 atoms): 42 to 47 s each on one H100.", "PBEsol relaxation of a clean slab, 2 runs (72 atoms): 12 to 57 s each on 16 vCPUs (AMD EPYC).", "PBEsol single point of a clean slab, with the search for lower states, in the DFT code (72 atoms): 44 s on 16 vCPUs (AMD EPYC).", "PBEsol states of a free atom in the DFT code (1 atoms): 46 s on 8 vCPUs (Intel Xeon).", "PBEsol points that settle a minimum, and its search for lower states, in the DFT code, 3 runs (73 atoms): 37 to 42 s each on one H100.", "PBEsol points that settle a saddle, and its search for lower states, in the DFT code, 2 runs (73 atoms): 54 to 70 s each on one H100.", "HSE06+D3(BJ) single point of a clean slab, with the search for lower states, in the DFT code (72 atoms): 25 s on one H200.", "HSE06+D3(BJ) states of a free atom in the DFT code (1 atoms): 38 s on 8 vCPUs (Intel Xeon).", "HSE06+D3(BJ) single point of a clean slab, for its band edges, in the DFT code (72 atoms): 13 s on one H200.", "HSE06+D3(BJ) single points, with the search for lower states, in the DFT code (73 atoms): 61 s on one H100."]}